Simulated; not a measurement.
{"formula": "Bi3O4F", "space_group": "C2/m", "property": "electric field gradients and quadrupole couplings", "method": {"name": "r²SCAN+rVV10", "program": "dft", "known_error": "In our tests on 74 crystals, 83 quadrupole couplings of various elements lay typically 10% from the measured ones, and within 25% four times in five, though small ones can be far off."}, "notes": ["The gradients are for atoms at rest. Vzz is the tensor's principal value of largest size. A coupling is the size of eQVzz/h, for the isotope's tabulated quadrupole moment Q (Stone, IAEA, INDC(NDS)-0833, 2021, and for Bi arXiv:2503.19488). A site's number counts its element's sites in the structure's order. The gradients are calculated with harder PAW data than usual, which can change the gradients at elements other than Bi by about a tenth.", "Spin–orbit coupling is left out, which can move the gradients at and beside Bi. In our tests it moved some heavy elements' by next to nothing, and Bi's in Bi₂Se₃ by over half.", "The remaining notes are on the crystal's structure and ground state.", "Without spin–orbit coupling, a wide gap in r²SCAN+rVV10 of an oxide of Bi is typically within about 10% of the measured edge of absorption.", "With spin–orbit coupling a gap in r²SCAN+rVV10 is usually too narrow, so it needn't be nearer the real one than the gap without."], "caution": "The crystal's structure or ground state is in some doubt; see the notes after the results.", "structure": {"cell": {"a": 16.541, "b": 3.508, "c": 9.847, "beta": 114}, "sites": [["Bi", "4i", 0.0896, 0, 0.4562], ["Bi", "4i", 0.141, 0, 0.9105], ["Bi", "4i", 0.3063, 0, 0.7458], ["O", "4i", 0.109, 0, 0.2571], ["O", "4i", 0.2543, 0, 0.1205], ["O", "4i", 0.3238, 0, 0.4931], ["O", "4i", 0.3907, 0, 0.9805], ["F", "4i", 0.4763, 0, 0.3272]], "relaxed_in": "r²SCAN+rVV10", "starting_structure": "a calculated one from the Materials Project"}, "values": {"sites": {"Bi1": {"Vzz_1e21_V_per_m2": -54.8, "asymmetry": 0.77, "Vzz_axis": "at 25° to its shortest bond (to O)", "isotope": "209Bi", "quadrupole_coupling_size_MHz": 559, "highest_NQR_line_MHz": 88.5}, "Bi2": {"Vzz_1e21_V_per_m2": -57.0, "asymmetry": 0.49, "Vzz_axis": "at 19° to its shortest bond (to O)", "isotope": "209Bi", "quadrupole_coupling_size_MHz": 582, "highest_NQR_line_MHz": 95.1}, "Bi3": {"Vzz_1e21_V_per_m2": -40.2, "asymmetry": 0.02, "Vzz_axis": "at 24° to its shortest bond (to O)", "isotope": "209Bi", "quadrupole_coupling_size_MHz": 411, "highest_NQR_line_MHz": 68.4}, "O1": {"Vzz_1e21_V_per_m2": -6.51, "asymmetry": 0.61, "isotope": "17O", "quadrupole_coupling_size_MHz": 4.03, "highest_NQR_line_MHz": 1.14}, "O2": {"Vzz_1e21_V_per_m2": 3.2, "asymmetry": 0.31, "isotope": "17O", "quadrupole_coupling_size_MHz": 1.98, "highest_NQR_line_MHz": 0.584}, "O3": {"Vzz_1e21_V_per_m2": 5.07, "asymmetry": 0.56, "isotope": "17O", "quadrupole_coupling_size_MHz": 3.14, "highest_NQR_line_MHz": 0.894}, "O4": {"Vzz_1e21_V_per_m2": -7.18, "asymmetry": 0.15, "isotope": "17O", "quadrupole_coupling_size_MHz": 4.44, "highest_NQR_line_MHz": 1.33}, "F": {"Vzz_1e21_V_per_m2": -3.41, "asymmetry": 0.13}}}, "ground_state": {"method": "r²SCAN+rVV10", "program": "dft", "energy_above_hull_meV_per_atom": 109, "magnetic_order": "none"}, "notes_on_the_results": {"notes": ["By Löwdin's projections, Bi1's p orbital along the axis of Vzz holds 0.69 electrons, and the two across it 0.52 each on average; Bi2's p orbital along the axis of Vzz holds 0.67 electrons, and the two across it 0.52 each on average; Bi3's p orbital along the axis of Vzz holds 0.63 electrons, and the two across it 0.54 each on average. These counts move charge from anions to cations, so they compare only between sites with like neighbours, and to about 0.03 electron. In our tests an imbalance of under 0.2 electron followed the gradient poorly.", "The remaining notes are on the crystal's structure and ground state.", "Another structure of this formula, one from the Materials Project in space group P2/c, lies 77 meV per atom below the crystal."]}, "run_times": {"this_property": ["r²SCAN+rVV10 single point with electric field gradients (16 atoms, 144 k-points, 800 eV cutoff): 37 s on 16 vCPUs (Intel Xeon).", "r²SCAN+rVV10 single point (16 atoms, 144 k-points): 15 s on 16 vCPUs (Intel Xeon).", "Together these used 14 vCPU-minutes."]}}